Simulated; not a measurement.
{"formula": "NiTiO3", "space_group": "R-3", "property": "core-level shift in X-ray photoemission", "of": {"line": "O 1s", "reference": "IrO₂, in space group 136"}, "method": {"name": "r²SCAN without a U or spin–orbit coupling, with a core electron taken out of one atom in a supercell of 80 atoms, and the valence electrons relaxed (ΔSCF). Our own script subtracts the reference crystal's result", "program": "VASP 6.6.1, with our DFT code and pydefect 0.10.1 for a charged supercell's images", "known_error": "Our only tests on magnets were ten lines of Fe, Co, Ni, NiO, Co₃Sn₂S₂, CuBi₂O₄ and VN (to which r²SCAN gives moments), of which divalent Cu's lay 1.5 eV below the measured one, and the others from 0.7 below to 0.4 above, while in ionic oxides without moments most lines were about 1 eV too high."}, "notes": ["The spins were started in the crystal's antiferromagnetic order, but without its U. The reference, IrO₂, is calculated with no moments allowed, so any shift includes what the moments themselves do.", "The hole leaves the supercell charged. The screening part includes a correction of +0.37 eV for its periodic images, with the electrons' permittivity of 5.4 to 6.3 that our DFT code gives in PBEsol+U.", "Counted from the valence band's top, as the known error's measurements of such crystals are too, a shift tells as much of that top as of the atom's charge. Counted from the Fermi level, as most spectra are, the line would lie higher by up to that top's real distance from the conduction band. The top is r²SCAN's, whose error differs between kinds of state, so a small shift between two crystals with unlike tops may be the functional's.", "A positive shift is a higher binding energy than the reference's. The initial-state part is from the level's depth in the ground state, and the screening part is positive where the hole is screened less well than in the reference. Satellites, vibrations and surfaces are left out.", "The level's depth is from the crystal's own cell, and the screening part from two runs of the supercell with the same settings, with the hole and without. There the hole's atom is a species of its own, and the others may have softer PAW files.", "The reference was calculated at its measured structure.", "The remaining notes are on the crystal's structure and ground state.", "In our tests on oxides of divalent Mn or Ni, the gap in r²SCAN with a U was mostly too narrow, by up to 1.8 eV.", "r²SCAN+U can choose the wrong magnetic order, or give one to a crystal that really has none."], "structure": {"cell": {"a": 5.042, "c": 13.798}, "sites": [["Ni", "6c", 0, 0, 0.1496], ["Ti", "6c", 0, 0, 0.356], ["O", "18f", 0.0157, 0.7015, 0.2533]], "relaxed_in": "r²SCAN+U (U = 2.4 eV on Ni and 1.4 eV on Ti)", "starting_structure": "a measured one from the Crystallography Open Database"}, "values": {"binding_energy_from_the_valence_band_top_eV": 528.61, "binding_energy_shift_eV": -1.39, "initial_state_part_eV": -2.48, "screening_part_eV": 1.09, "counted_from": "the valence band's top", "reference_counted_from": "the Fermi level"}, "ground_state": {"method": "r²SCAN+U", "program": "our DFT code", "energy_above_hull_meV_per_atom": 0, "magnetic_order": "antiferromagnetic"}, "run_times": {"this_property": ["Our DFT code, PBEsol+U DFPT permittivity and Born charges with their ground state (20 atoms, 108 k-points, spin-polarised): 4.1 min on 16 vCPUs (AMD EPYC).", "pydefect, image-charge correction: 2 s on 4 vCPUs (AMD EPYC).", "Its runs, timed or not, include those on its reference."]}}